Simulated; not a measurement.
{"formula": "CsMgVCl6", "space_group": "C2", "property": "relaxed structure and formation energy", "method": {"name": "r²SCAN+U+rVV10 (U = 1 eV on V)", "program": "dft", "known_error": "On oxides and halides with a U in our tests, it missed measured formation enthalpies by 0.03 eV per atom and volumes by 2% on average. Its competing phases and elements may have used any of our builds. Put on one zero, their energies agreed within 0.13 meV per atom in nine of ten, but about one magnetic run in fifty ended in another state."}, "notes": ["A learned potential took the relaxation's first steps, and DFT finished it. No distortion of lower symmetry was looked for, except any that an order of spins or orbitals brings, so the crystal may be unstable against one.", "The hull is built from a list of measured and predicted phases of these elements, in the same method. Most of those were relaxed by a learned potential and then loosely by DFT, which in a few left the potential's cell as it was.", "The energies of the metals with a U, and of O₂, F₂ and Cl₂, each have a shift that is fitted to measured formation enthalpies.", "A label such as Cl1 counts that element's sites, in the structure's order.", "The crystal's structure is within 0.1 Å of space group P312.", "The formation energy is relative to bcc Cs, hcp Mg, V's fitted energy and Cl₂'s fitted energy.", "Our list of phases has no other structure of this formula, so none was compared.", "In our tests on five chlorides and bromides, the gap in r²SCAN with a U was up to 1.5 eV too narrow.", "r²SCAN+U+rVV10 can choose the wrong magnetic order, or give one to a crystal that really has none.", "With a U, an order of the d orbitals can distort a crystal far more than it really does."], "caution": "Some of these results are doubtful; see the notes after them.", "structure": {"cell": {"a": 6.331, "b": 10.96, "c": 7.772, "beta": 90.28}, "sites": [["Cs", "2a", 0, 0, 0], ["Mg", "2b", 0, 0.333, 0.5], ["V", "2b", 0, 0.6673, 0.5], ["Cl", "4c", 0.1264, 0.505, 0.681], ["Cl", "4c", 0.1754, 0.8121, 0.6788], ["Cl", "4c", 0.1909, 0.1799, 0.6778]], "relaxed_in": "r²SCAN+U+rVV10 (U = 1 eV on V)", "before_relaxation": {"source": "a calculated one from the Alexandria database", "space_group": "P312", "cell": {"a": 6.45, "c": 7.847}, "sites": [["Cs", "1a", 0, 0, 0], ["Mg", "1d", "1/3", "2/3", 0.5], ["V", "1f", "2/3", "1/3", 0.5], ["Cl", "6l", 0.3817, 0.0138, 0.3225]]}}, "values": {"formation_energy_eV_per_atom": -1.908, "energy_above_hull_meV_per_atom": 35, "band_gap_eV": 1.56, "gap_is_direct": false, "least_direct_gap_eV": 1.58, "density_g_per_cm3": 2.59, "volume_Å3_per_atom": 29.96, "magnetic_order": "ferromagnetic", "kind_of_order_is_decided_in_this_method": false, "net_moment_μB_per_formula_unit": 2.0, "dimensions_of_bonding": 3, "is_polar": false, "nearest_neighbours_Å": {"V–Cl": 2.38, "Mg–Cl": 2.48, "Cs–Cl": 3.41}, "neighbours": {"Cs": "6 Cl (2 at 3.41, 2 at 3.42 and 2 at 3.43 Å)", "Mg": "6 Cl (4 at 2.48 and 2 at 2.50 Å) [MgCl₆ octahedron, angles 81 to 97°]", "V": "6 Cl (2 at 2.38, 2 at 2.40 and 2 at 2.41 Å) [VCl₆ octahedron, angles 84 to 96°]", "Cl1": "1 V at 2.40 Å, 1 Mg at 2.48 Å and 1 Cs at 3.42 Å", "Cl2": "1 V at 2.38 Å, 1 Mg at 2.50 Å and 1 Cs at 3.43 Å", "Cl3": "1 V at 2.41 Å, 1 Mg at 2.48 Å and 1 Cs at 3.41 Å"}, "shortest_distances_of_other_pairs_Å": {"Mg–V": 3.65}, "lowest_mixture_of_other_formulas": [{"formula": "Cs3V2Cl9", "space_group": "P6_3/mmc", "share_of_atoms": 0.518, "formation_energy_eV_per_atom": -1.935, "structure_is_from": "the Materials Project"}, {"formula": "MgCl2", "space_group": "R-3m", "share_of_atoms": 0.333, "formation_energy_eV_per_atom": -2.155, "structure_is_from": "the Materials Project"}, {"formula": "VCl3", "space_group": "P-1", "share_of_atoms": 0.148, "formation_energy_eV_per_atom": -1.498, "structure_is_from": "the Materials Project"}], "energy_above_that_mixture_meV_per_atom": 35}, "notes_on_the_results": {"notes": ["Another state ties with parallel spins, which are shown by convention.", "The lowest orders that were compared lie within 1 meV per magnetic atom of each other, so in this method the crystal would order only below about 10 K, if at all, unless other pairs of spins couple more strongly.", "The crystal's relaxation began in space group P312 with 9 atoms in the primitive cell, and didn't keep that symmetry.", "Through its 6 Cl, Mg shares edges with 3 V. Through its 6 Cl, V shares edges with 3 Mg. That count leaves out Cs.", "The magnetic order is undecided, since the lowest states are too close to rank with confidence.", "The gap depends on the order: in r²SCAN+U+rVV10 and on the same k-points, another state, with opposed spins and no net moment, has a gap that is 0.08 eV wider.", "Occupations of the d shells' natural orbitals, out of 1 for each spin, with U = 1 eV on V: V, majority 0.99 × 2, 0.29, 0.27, 0.13 and minority 0.23 × 2, 0.09, 0.07, 0.06.", "The electrons with a U may settle in several states, and this is the lowest that a search found in this cell. The orbitals with a U have less symmetry than the starting structure, and the atoms were free to follow.", "The band gap is indirect, from the zone-boundary point k = (0.5, 0.5, −0.5) to the zone-boundary point k = (0, 1, 0). Both edges of the gap belong to the majority spin. The least direct gap within one spin lies at the zone-boundary point k = (0, 1, 0). Here k is in the reciprocal axes of the conventional cell."]}, "run_times": {"relaxation_and_ground_state": ["The learned potential PET-OMat, first guess at the structure, which DFT may not use (9 atoms): 8 s on 4 vCPUs (AMD EPYC).", "r²SCAN+U+rVV10 single point (9 atoms, 48 k-points, spin-polarised): 42 s on 4 vCPUs (Intel Xeon).", "r²SCAN+U+rVV10 search for the lowest filling of the orbitals, 3 runs (9 atoms, 12 k-points, spin-polarised, light settings): 21 s to 3.2 min each on 4 vCPUs (Intel Xeon), summing to 5.2 min.", "r²SCAN+U+rVV10 single point, 16 runs: from 9 s (9 atoms, 24 k-points, light settings) to 41 s (9 atoms, 48 k-points, spin-polarised) on 4 vCPUs (Intel Xeon), summing to 5.7 min.", "r²SCAN+U+rVV10 single point, 2 runs (18 atoms, 12 k-points, spin-polarised, light settings): 11 s each on 16 vCPUs (Intel Xeon).", "r²SCAN+U+rVV10 relaxation, 6 runs (spin-polarised): from 18 s (9 atoms, 48 k-points, 5 steps) to 51 s (18 atoms, 72 k-points, 2 steps) on 16 vCPUs, summing to 3.2 min.", "r²SCAN+U+rVV10 single point with band energies, 2 runs (9 atoms, 144 k-points, spin-polarised): 28 s (bands at 84 k-points) and 55 s (bands at 45 k-points) on 16 vCPUs (Intel Xeon).", "Together these used 2.1 vCPU-hours."]}}